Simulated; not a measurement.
{"formula": "La3MnFeS7", "space_group": "P6_3", "property": "electric field gradients and quadrupole couplings", "method": {"name": "r²SCAN", "program": "dft", "known_error": "In our tests on 74 crystals, none a known magnet or with a U, 83 quadrupole couplings lay typically 10% from the measured ones, but small ones can be far off, and in four salts with nearly degenerate d orbitals Fe's Mössbauer splittings were mostly 1.6 to 3 times too large."}, "notes": ["The gradients are for atoms at rest. Vzz is the tensor's principal value of largest size. A coupling is the size of eQVzz/h, for the isotope's tabulated quadrupole moment Q (Stone, IAEA, INDC(NDS)-0833, 2021). A site's number counts its element's sites in the structure's order.", "The gradients are those of the magnetic state, whose order, uneven filling of the orbitals or slight distortion can give a site a gradient or an asymmetry that the structure's symmetry forbids. Where it makes a site's atoms differ, the largest is given. An NQR line leaves out the hyperfine field of that order, which would split it.", "The remaining notes are on the crystal's structure and ground state.", "r²SCAN can choose the wrong magnetic order, or give one to a crystal that really has none."], "caution": "The crystal's structure or ground state is in some doubt; see the notes after the results.", "structure": {"cell": {"a": 10.28, "c": 6}, "sites": [["La", "6c", 0.1396, 0.3755, 0], ["Mn", "2a", 0, 0, 0.2261], ["Fe", "2b", "1/3", "2/3", 0.5844], ["S", "2b", "1/3", "2/3", 0.2129], ["S", "6c", 0.0871, 0.2335, 0.4689], ["S", "6c", 0.1012, 0.5828, 0.7249]], "relaxed_in": "r²SCAN", "starting_structure": "a calculated one from the Materials Project"}, "values": {"sites": {"La": {"Vzz_1e21_V_per_m2": 10.5, "asymmetry": 0.72, "isotope": "139La", "quadrupole_coupling_size_MHz": 52.5, "highest_NQR_line_MHz": 10.6}, "Mn": {"Vzz_1e21_V_per_m2": -0.54, "asymmetry": 0.0, "Vzz_axis": "along c", "isotope": "55Mn", "quadrupole_coupling_size_MHz": 4.28, "highest_NQR_line_MHz": 1.28}, "Fe": {"Vzz_1e21_V_per_m2": -0.45, "asymmetry": 0.0}, "S1": {"Vzz_1e21_V_per_m2": 2.18, "asymmetry": 0.0, "isotope": "33S", "quadrupole_coupling_size_MHz": 3.66, "highest_NQR_line_MHz": 1.83}, "S2": {"Vzz_1e21_V_per_m2": -2.48, "asymmetry": 0.24, "isotope": "33S", "quadrupole_coupling_size_MHz": 4.16, "highest_NQR_line_MHz": 2.1}, "S3": {"Vzz_1e21_V_per_m2": 2.43, "asymmetry": 0.29, "isotope": "33S", "quadrupole_coupling_size_MHz": 4.08, "highest_NQR_line_MHz": 2.07}}}, "ground_state": {"method": "r²SCAN", "program": "dft", "energy_above_hull_meV_per_atom": 0, "magnetic_order": "antiferromagnetic"}, "notes_on_the_results": {"notes": ["By Löwdin's projections, Mn's d orbitals hold 5.40 electrons, and dxy + dx²−y² − (dxz + dyz)/2 − dz² is −0.03, with z along the axis of Vzz. These counts move charge from anions to cations, so they compare only between sites with like neighbours, and to about 0.03 electron. A positive imbalance makes Vzz more positive, but uneven p orbitals, which aren't counted, often outweigh it.", "The remaining notes are on the crystal's structure and ground state.", "Without a U, the gap in r²SCAN of a compound with moments on an open d shell can be several times too narrow."]}, "run_times": {"this_property": ["r²SCAN single point with electric field gradients (24 atoms, 96 k-points, spin-polarised): 61 s on 16 vCPUs (AMD EPYC).", "r²SCAN single point (24 atoms, 96 k-points, spin-polarised): 82 s on 16 vCPUs (AMD EPYC).", "Together these used 38 vCPU-minutes."]}}